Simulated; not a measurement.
{"series": "Ions by the loss of F from NbF4X, in the gas", "what_changes": "the ligand X", "about": "These values are gathered from the members' own records, and the series may have further members that aren't given here. A pair of members is compared in the methods that have both. The methods disagree on it if two put it in opposite orders, each by more than any stated margin, and it's otherwise too close to tell if one is within that margin. Signs are counted likewise. A percentage is null where the mean size is within the margin. Agreement between methods doesn't show that they're right.", "quantities": [{"quantity": "the threshold at 0 K of dissociative attachment, with the electron on what is lost, in eV", "methods_and_checks": ["A threshold is the least energy that an electron has to bring for the parts at rest, with no barrier or resonance calculated, and a negative one means that the step gives out energy. Single points in PySCF, in a triple-zeta basis with diffuse functions (quadruple zeta for CCSD(T)), on ωB97X-D3(BJ) structures, with a shared spin–orbit shift and, unless the value is vertical, zero-point energy. A member may never have been made. Each ion has the lowest form that any start reached. Other isomers weren't searched for, and may lie lower. Thresholds of attachment aren't checked against measurements."], "members": [{"member": "e⁻ + NbEtF4 → NbEtF3 + F⁻ (X = Et)", "ωB97M-V": 1.98, "PBE0-D3(BJ)": 2.02, "r²SCAN-D4": 2.28, "B2GP-PLYP-D3(BJ)": 2.03, "CCSD(T)": 2.07}, {"member": "e⁻ + Nb(iPr)F4 → Nb(iPr)F3 + F⁻ (X = iPr, isopropyl)", "ωB97M-V": 2.01, "PBE0-D3(BJ)": 2.04, "r²SCAN-D4": 2.3, "B2GP-PLYP-D3(BJ)": 2.05}, {"member": "e⁻ + Nb(tBu)F4 → Nb(tBu)F3 + F⁻ (X = tBu, tert-butyl)", "ωB97M-V": 1.95, "PBE0-D3(BJ)": 1.98, "r²SCAN-D4": 2.25, "B2GP-PLYP-D3(BJ)": 2.0}, {"member": "e⁻ + Nb(vinyl)F4 → Nb(vinyl)F3 + F⁻ (X = vinyl, vinyl)", "ωB97M-V": 1.93, "PBE0-D3(BJ)": 1.95, "r²SCAN-D4": 2.17, "B2GP-PLYP-D3(BJ)": 2.01, "CCSD(T)": 2.02}, {"member": "e⁻ + NbPhF4 → NbPhF3 + F⁻ (X = Ph)", "ωB97M-V": 1.99, "PBE0-D3(BJ)": 2.02, "r²SCAN-D4": 2.27, "B2GP-PLYP-D3(BJ)": 2.07}, {"member": "e⁻ + Nb(SiH3)F4 → Nb(SiH3)F3 + F⁻ (X = SiH3, silyl)", "ωB97M-V": 1.85, "PBE0-D3(BJ)": 1.89, "r²SCAN-D4": 2.13, "B2GP-PLYP-D3(BJ)": 1.9, "CCSD(T)": 1.93}, {"member": "e⁻ + Nb(SiMe3)F4 → Nb(SiMe3)F3 + F⁻ (X = SiMe3, trimethylsilyl)", "ωB97M-V": 2.01, "PBE0-D3(BJ)": 2.02, "r²SCAN-D4": 2.26, "B2GP-PLYP-D3(BJ)": 2.03}, {"member": "e⁻ + NbF5 → NbF4 + F⁻ (X = F)", "ωB97M-V": 1.9, "PBE0-D3(BJ)": 1.96, "r²SCAN-D4": 2.23, "B2GP-PLYP-D3(BJ)": 1.95, "CCSD(T)": 1.98}, {"member": "e⁻ + NbF4Cl → NbF3Cl + F⁻ (X = Cl)", "ωB97M-V": 1.7, "PBE0-D3(BJ)": 1.77, "r²SCAN-D4": 2.07, "B2GP-PLYP-D3(BJ)": 1.78, "CCSD(T)": 1.81}, {"member": "e⁻ + NbF4(NCO) → NbF3(NCO) + F⁻ (X = NCO, isocyanato)", "ωB97M-V": 1.79, "PBE0-D3(BJ)": 1.85, "r²SCAN-D4": 2.12, "B2GP-PLYP-D3(BJ)": 1.86, "CCSD(T)": 1.88}, {"member": "e⁻ + NbF4(NHMe) → NbF3(NHMe) + F⁻ (X = NHMe, methylamido)", "ωB97M-V": 2.0, "PBE0-D3(BJ)": 2.02, "r²SCAN-D4": 2.3, "B2GP-PLYP-D3(BJ)": 2.07, "CCSD(T)": 2.11}, {"member": "e⁻ + NbF4(NHtBu) → NbF3(NHtBu) + F⁻ (X = NHtBu, tert-butylamido)", "ωB97M-V": 1.86, "PBE0-D3(BJ)": 1.88, "r²SCAN-D4": 2.15, "B2GP-PLYP-D3(BJ)": 1.93}, {"member": "e⁻ + NbF4(NEtMe) → NbF3(NEtMe) + F⁻ (X = NEtMe, ethylmethylamido)", "ωB97M-V": 1.87, "PBE0-D3(BJ)": 1.92, "r²SCAN-D4": 2.2, "B2GP-PLYP-D3(BJ)": 1.95}, {"member": "e⁻ + NbF4(OiPr) → NbF3(OiPr) + F⁻ (X = OiPr, isopropoxo)", "ωB97M-V": 2.02, "PBE0-D3(BJ)": 2.05, "r²SCAN-D4": 2.3, "B2GP-PLYP-D3(BJ)": 2.09}, {"member": "e⁻ + NbF4(OtBu) → NbF3(OtBu) + F⁻ (X = OtBu, tert-butoxo)", "ωB97M-V": 2.03, "PBE0-D3(BJ)": 2.07, "r²SCAN-D4": 2.31, "B2GP-PLYP-D3(BJ)": 2.1}], "agreement": {"margin": 0.05, "all methods": {"on_each_member's_sign": {"agree": 15, "disagree": 0}, "on_each_pair's_order": {"agree": 55, "disagree": 1, "too_close_to_tell": 49}}, "PBE0-D3(BJ) against ωB97M-V": {"on_each_member's_sign": {"agree": 15, "disagree": 0}, "on_each_pair's_order": {"agree": 67, "disagree": 0, "too_close_to_tell": 38}, "mean_difference": 0.0367, "mean_absolute_difference_as_percent_of_the_mean_size": 1.9, "mean_absolute_difference_in_changes_between_members_as_percent_of_their_mean_size": 18.2}, "r²SCAN-D4 against ωB97M-V": {"on_each_member's_sign": {"agree": 15, "disagree": 0}, "on_each_pair's_order": {"agree": 57, "disagree": 0, "too_close_to_tell": 48}, "mean_difference": 0.297, "mean_absolute_difference_as_percent_of_the_mean_size": 15.4, "mean_absolute_difference_in_changes_between_members_as_percent_of_their_mean_size": 34.2}, "B2GP-PLYP-D3(BJ) against ωB97M-V": {"on_each_member's_sign": {"agree": 15, "disagree": 0}, "on_each_pair's_order": {"agree": 65, "disagree": 0, "too_close_to_tell": 40}, "mean_difference": 0.062, "mean_absolute_difference_as_percent_of_the_mean_size": 3.2, "mean_absolute_difference_in_changes_between_members_as_percent_of_their_mean_size": 18.0}, "CCSD(T) against ωB97M-V": {"on_each_member's_sign": {"agree": 7, "disagree": 0}, "on_each_pair's_order": {"agree": 16, "disagree": 0, "too_close_to_tell": 5}, "mean_difference": 0.0929, "mean_absolute_difference_as_percent_of_the_mean_size": 4.9, "mean_absolute_difference_in_changes_between_members_as_percent_of_their_mean_size": 11.0}}}, {"quantity": "the threshold at 0 K of dissociative ionisation, in eV", "methods_and_checks": ["A threshold is the least energy that an electron has to bring for the parts at rest, with no barrier or resonance calculated, and a negative one means that the step gives out energy. Single points in PySCF, in a triple-zeta basis with diffuse functions (quadruple zeta for CCSD(T)), on ωB97X-D3(BJ) structures, with a shared spin–orbit shift and, unless the value is vertical, zero-point energy. A member may never have been made. Each ion has the lowest form that any start reached. Other isomers weren't searched for, and may lie lower. The check that follows covers only the members that are marked as within it. On 16 measured thresholds of dissociative ionisation (of halomethanes, three hydrides and three carbonyls), ωB97M-V is off by a mean of 0.25 eV (2.1%), which passes the limit of 3% that was set beforehand, as do its trends."], "members": [{"member": "e⁻ + NbEtF4 → NbEtF3⁺ + F + 2 e⁻ (X = Et)", "ωB97M-V": 12.65, "PBE0-D3(BJ)": 12.52, "r²SCAN-D4": 12.68, "B2GP-PLYP-D3(BJ)": 12.66, "CCSD(T)": 12.72}, {"member": "e⁻ + Nb(iPr)F4 → Nb(iPr)F3⁺ + F + 2 e⁻ (X = iPr, isopropyl)", "ωB97M-V": 12.48, "PBE0-D3(BJ)": 12.34, "r²SCAN-D4": 12.51, "B2GP-PLYP-D3(BJ)": 12.49}, {"member": "e⁻ + Nb(tBu)F4 → Nb(tBu)F3⁺ + F + 2 e⁻ (X = tBu, tert-butyl)", "ωB97M-V": 12.29, "PBE0-D3(BJ)": 12.11, "r²SCAN-D4": 12.3, "B2GP-PLYP-D3(BJ)": 12.28}, {"member": "e⁻ + Nb(vinyl)F4 → Nb(vinyl)F3⁺ (rearranged) + F + 2 e⁻ (X = vinyl, vinyl)", "note": "Nb(vinyl)F3⁺ has 1 new Nb–C contact at a bonding distance (2.50 Å). So this value isn't comparable with an intact ion's.", "ωB97M-V": 12.72, "PBE0-D3(BJ)": 12.59, "r²SCAN-D4": 12.74, "B2GP-PLYP-D3(BJ)": 12.72, "CCSD(T)": 12.8}, {"member": "e⁻ + NbPhF4 → NbPhF3⁺ + F + 2 e⁻ (X = Ph)", "ωB97M-V": 12.48, "PBE0-D3(BJ)": 12.26, "r²SCAN-D4": 12.4, "B2GP-PLYP-D3(BJ)": 12.38}, {"member": "e⁻ + Nb(SiH3)F4 → Nb(SiH3)F3⁺ + F + 2 e⁻ (X = SiH3, silyl)", "note": "The methods disagree on the spin of Nb(SiH3)F3⁺: the triplet is lower in ωB97M-V, by up to 0.11 eV. The relaxed Nb(SiH3)F3⁺ is taken as the singlet in every method.", "ωB97M-V": 13.07, "PBE0-D3(BJ)": 12.96, "r²SCAN-D4": 13.14, "B2GP-PLYP-D3(BJ)": 13.06, "CCSD(T)": 13.12}, {"member": "e⁻ + Nb(SiMe3)F4 → Nb(SiMe3)F3⁺ (rearranged) + F + 2 e⁻ (X = SiMe3, trimethylsilyl)", "note": "Nb(SiMe3)F3⁺ has 1 new Si–F contact at a bonding distance (1.79 Å). So this value isn't comparable with an intact ion's. The methods disagree on the spin of Nb(SiMe3)F3⁺: the singlet is lower in r²SCAN-D4, by up to 0.11 eV. The relaxed Nb(SiMe3)F3⁺ is taken as the triplet in every method.", "ωB97M-V": 12.25, "PBE0-D3(BJ)": 12.33, "r²SCAN-D4": 12.68, "B2GP-PLYP-D3(BJ)": 12.44}, {"member": "e⁻ + NbF5 → NbF4⁺ + F + 2 e⁻ (X = F)", "ωB97M-V": 13.48, "PBE0-D3(BJ)": 13.37, "r²SCAN-D4": 13.52, "B2GP-PLYP-D3(BJ)": 13.47, "CCSD(T)": 13.52}, {"member": "e⁻ + NbF4(NCO) → NbF3(NCO)⁺ + F + 2 e⁻ (X = NCO, isocyanato)", "ωB97M-V": 12.91, "PBE0-D3(BJ)": 12.77, "r²SCAN-D4": 12.94, "B2GP-PLYP-D3(BJ)": 12.85, "CCSD(T)": 12.91}, {"member": "e⁻ + NbF4(NHMe) → NbF3(NHMe)⁺ + F + 2 e⁻ (X = NHMe, methylamido)", "ωB97M-V": 12.52, "PBE0-D3(BJ)": 12.35, "r²SCAN-D4": 12.49, "B2GP-PLYP-D3(BJ)": 12.46, "CCSD(T)": 12.55}, {"member": "e⁻ + NbF4(NEtMe) → NbF3(NEtMe)⁺ + F + 2 e⁻ (X = NEtMe, ethylmethylamido)", "ωB97M-V": 12.1, "PBE0-D3(BJ)": 11.93, "r²SCAN-D4": 12.09, "B2GP-PLYP-D3(BJ)": 12.02}, {"member": "e⁻ + NbF4(OiPr) → NbF3(OiPr)⁺ + F + 2 e⁻ (X = OiPr, isopropoxo)", "ωB97M-V": 12.25, "PBE0-D3(BJ)": 12.09, "r²SCAN-D4": 12.24, "B2GP-PLYP-D3(BJ)": 12.16}, {"member": "e⁻ + NbF4(OtBu) → NbF3(OtBu)⁺ + F + 2 e⁻ (X = OtBu, tert-butoxo)", "ωB97M-V": 12.16, "PBE0-D3(BJ)": 11.99, "r²SCAN-D4": 12.14, "B2GP-PLYP-D3(BJ)": 12.06}], "agreement": {"margin": 0.05, "all methods": {"on_each_member's_sign": {"agree": 13, "disagree": 0}, "on_each_pair's_order": {"agree": 67, "disagree": 3, "too_close_to_tell": 8}}, "PBE0-D3(BJ) against ωB97M-V": {"on_each_member's_sign": {"agree": 13, "disagree": 0}, "on_each_pair's_order": {"agree": 69, "disagree": 1, "too_close_to_tell": 8}, "mean_difference": -0.135, "mean_absolute_difference_as_percent_of_the_mean_size": 1.2, "mean_absolute_difference_in_changes_between_members_as_percent_of_their_mean_size": 14.8}, "r²SCAN-D4 against ωB97M-V": {"on_each_member's_sign": {"agree": 13, "disagree": 0}, "on_each_pair's_order": {"agree": 67, "disagree": 3, "too_close_to_tell": 8}, "mean_difference": 0.0392, "mean_absolute_difference_as_percent_of_the_mean_size": 0.5, "mean_absolute_difference_in_changes_between_members_as_percent_of_their_mean_size": 22.8}, "B2GP-PLYP-D3(BJ) against ωB97M-V": {"on_each_member's_sign": {"agree": 13, "disagree": 0}, "on_each_pair's_order": {"agree": 68, "disagree": 1, "too_close_to_tell": 9}, "mean_difference": -0.0238, "mean_absolute_difference_as_percent_of_the_mean_size": 0.4, "mean_absolute_difference_in_changes_between_members_as_percent_of_their_mean_size": 17.5}, "CCSD(T) against ωB97M-V": {"on_each_member's_sign": {"agree": 6, "disagree": 0}, "on_each_pair's_order": {"agree": 15, "disagree": 0}, "mean_difference": 0.045, "mean_absolute_difference_as_percent_of_the_mean_size": 0.3, "mean_absolute_difference_in_changes_between_members_as_percent_of_their_mean_size": 8.5}}}, {"quantity": "the threshold at 0 K of dissociative attachment, with the electron on what remains, in eV", "methods_and_checks": ["A threshold is the least energy that an electron has to bring for the parts at rest, with no barrier or resonance calculated, and a negative one means that the step gives out energy. Single points in PySCF, in a triple-zeta basis with diffuse functions (quadruple zeta for CCSD(T)), on ωB97X-D3(BJ) structures, with a shared spin–orbit shift and, unless the value is vertical, zero-point energy. A member may never have been made. Each ion has the lowest form that any start reached. Other isomers weren't searched for, and may lie lower. Thresholds of attachment aren't checked against measurements."], "members": [{"member": "e⁻ + NbEtF4 → NbEtF3⁻ + F (X = Et)", "note": "The methods disagree on the spin of NbEtF3⁻: the triplet is lower in PBE0-D3(BJ), by up to 0.05 eV. The relaxed NbEtF3⁻ is taken as the singlet in every method.", "ωB97M-V": 4.28, "PBE0-D3(BJ)": 4.46, "r²SCAN-D4": 4.78, "B2GP-PLYP-D3(BJ)": 4.43, "CCSD(T)": 4.3}, {"member": "e⁻ + Nb(iPr)F4 → Nb(iPr)F3⁻ (rearranged) + F (X = iPr, isopropyl)", "note": "Nb(iPr)F3⁻ has 1 new Nb–H contact at a bonding distance (2.08 Å). So this value isn't comparable with an intact ion's. The methods disagree on the spin of Nb(iPr)F3⁻: the triplet is lower in PBE0-D3(BJ), by up to 0.03 eV. The relaxed Nb(iPr)F3⁻ is taken as the singlet in every method.", "ωB97M-V": 4.31, "PBE0-D3(BJ)": 4.44, "r²SCAN-D4": 4.76, "B2GP-PLYP-D3(BJ)": 4.44}, {"member": "e⁻ + Nb(tBu)F4 → Nb(tBu)F3⁻ + F (X = tBu, tert-butyl)", "note": "The methods disagree on the spin of Nb(tBu)F3⁻: the triplet is lower in PBE0-D3(BJ), by up to 0.17 eV. The relaxed Nb(tBu)F3⁻ is taken as the singlet in every method.", "ωB97M-V": 4.3, "PBE0-D3(BJ)": 4.48, "r²SCAN-D4": 4.76, "B2GP-PLYP-D3(BJ)": 4.48}, {"member": "e⁻ + Nb(vinyl)F4 → Nb(vinyl)F3⁻ + F (X = vinyl, vinyl)", "note": "The singlet of Nb(vinyl)F3⁻ lies too close to its triplet to be sure of its spin.", "ωB97M-V": 4.06, "PBE0-D3(BJ)": 3.99, "r²SCAN-D4": 4.38, "B2GP-PLYP-D3(BJ)": 4.22, "CCSD(T)": 4.18}, {"member": "e⁻ + NbPhF4 → NbPhF3⁻ + F (X = Ph)", "note": "The singlet of NbPhF3⁻ lies too close to its triplet to be sure of its spin.", "ωB97M-V": 3.96, "PBE0-D3(BJ)": 3.92, "r²SCAN-D4": 4.32, "B2GP-PLYP-D3(BJ)": 4.16}, {"member": "e⁻ + Nb(SiH3)F4 → Nb(SiH3)F3⁻ + F (X = SiH3, silyl)", "ωB97M-V": 3.39, "PBE0-D3(BJ)": 3.36, "r²SCAN-D4": 3.74, "B2GP-PLYP-D3(BJ)": 3.58, "CCSD(T)": 3.53}, {"member": "e⁻ + Nb(SiMe3)F4 → Nb(SiMe3)F3⁻ + F (X = SiMe3, trimethylsilyl)", "ωB97M-V": 3.86, "PBE0-D3(BJ)": 3.82, "r²SCAN-D4": 4.19, "B2GP-PLYP-D3(BJ)": 4.01}, {"member": "e⁻ + NbF5 → NbF4⁻ + F (X = F)", "ωB97M-V": 3.57, "PBE0-D3(BJ)": 3.81, "r²SCAN-D4": 4.19, "B2GP-PLYP-D3(BJ)": 3.72, "CCSD(T)": 3.6}, {"member": "e⁻ + NbF4(NCO) → NbF3(NCO)⁻ + F (X = NCO, isocyanato)", "note": "The methods disagree on the spin of NbF3(NCO)⁻: the triplet is lower in PBE0-D3(BJ), by up to 0.06 eV. The relaxed NbF3(NCO)⁻ is taken as the singlet in every method. In ωB97M-V, NbF3(NCO)⁻ is a mixture of spins (⟨S²⟩ is 0.30, against 0.00 for a pure singlet), and no energy is corrected for that.", "ωB97M-V": 3.31, "PBE0-D3(BJ)": 3.49, "r²SCAN-D4": 3.83, "B2GP-PLYP-D3(BJ)": 3.51, "CCSD(T)": 3.39}, {"member": "e⁻ + NbF4(NHMe) → NbF3(NHMe)⁻ + F (X = NHMe, methylamido)", "ωB97M-V": 4.3, "PBE0-D3(BJ)": 4.51, "r²SCAN-D4": 4.82, "B2GP-PLYP-D3(BJ)": 4.46, "CCSD(T)": 4.31}, {"member": "e⁻ + NbF4(NEtMe) → NbF3(NEtMe)⁻ + F (X = NEtMe, ethylmethylamido)", "ωB97M-V": 4.31, "PBE0-D3(BJ)": 4.56, "r²SCAN-D4": 4.86, "B2GP-PLYP-D3(BJ)": 4.51}, {"member": "e⁻ + NbF4(OiPr) → NbF3(OiPr)⁻ + F (X = OiPr, isopropoxo)", "ωB97M-V": 4.1, "PBE0-D3(BJ)": 4.31, "r²SCAN-D4": 4.64, "B2GP-PLYP-D3(BJ)": 4.3}, {"member": "e⁻ + NbF4(OtBu) → NbF3(OtBu)⁻ + F (X = OtBu, tert-butoxo)", "ωB97M-V": 4.11, "PBE0-D3(BJ)": 4.33, "r²SCAN-D4": 4.65, "B2GP-PLYP-D3(BJ)": 4.32}], "agreement": {"margin": 0.05, "all methods": {"on_each_member's_sign": {"agree": 13, "disagree": 0}, "on_each_pair's_order": {"agree": 63, "disagree": 1, "too_close_to_tell": 14}}, "PBE0-D3(BJ) against ωB97M-V": {"on_each_member's_sign": {"agree": 13, "disagree": 0}, "on_each_pair's_order": {"agree": 63, "disagree": 1, "too_close_to_tell": 14}, "mean_difference": 0.125, "mean_absolute_difference_as_percent_of_the_mean_size": 3.8, "mean_absolute_difference_in_changes_between_members_as_percent_of_their_mean_size": 33.7}, "r²SCAN-D4 against ωB97M-V": {"on_each_member's_sign": {"agree": 13, "disagree": 0}, "on_each_pair's_order": {"agree": 63, "disagree": 1, "too_close_to_tell": 14}, "mean_difference": 0.466, "mean_absolute_difference_as_percent_of_the_mean_size": 11.7, "mean_absolute_difference_in_changes_between_members_as_percent_of_their_mean_size": 28.3}, "B2GP-PLYP-D3(BJ) against ωB97M-V": {"on_each_member's_sign": {"agree": 13, "disagree": 0}, "on_each_pair's_order": {"agree": 65, "disagree": 0, "too_close_to_tell": 13}, "mean_difference": 0.175, "mean_absolute_difference_as_percent_of_the_mean_size": 4.4, "mean_absolute_difference_in_changes_between_members_as_percent_of_their_mean_size": 7.7}, "CCSD(T) against ωB97M-V": {"on_each_member's_sign": {"agree": 6, "disagree": 0}, "on_each_pair's_order": {"agree": 14, "disagree": 0, "too_close_to_tell": 1}, "mean_difference": 0.0667, "mean_absolute_difference_as_percent_of_the_mean_size": 1.7, "mean_absolute_difference_in_changes_between_members_as_percent_of_their_mean_size": 12.3}}}]}